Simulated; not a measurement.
{"formula": "SrSnV2O8", "space_group": "C2/c", "property": "point defect", "of": {"defect": "V vacancy"}, "method": {"name": "HSE06 supercell at one k-point, with the atoms held where r²SCAN left them after a search in PBEsol, and corrected for its size", "program": "VASP 6.6.1, with our DFT code for the band gap and the permittivities, and pydefect 0.10.1 for the correction"}, "notes": ["Charges from +3 to −5 were calculated, in a supercell of 96 atoms whose images lie 10.3 Å apart. There, at one mean-value k-point, away from Γ, VASP relaxed 70 defect structures with PBEsol, and then, with r²SCAN, the best at each charge that the defect held. A relaxation stops, often at its first step in the second functional, once it is predicted to gain under 4 meV more in the first or 8 meV in the second, and that gain is counted. One that runs out of steps may have up to 50 meV left. The size correction (after Kumagai and Oba) uses a static permittivity of 7.3 to 10.4 by axis.", "The remaining notes are on the crystal's structure and ground state.", "In our tests on thirteen oxides of pentavalent V, the gap in r²SCAN was from 13% narrower than the measured one to 30% wider, and more often wider."], "caution": "Some of these results are doubtful; see the notes after them.", "values": {"stable_charges": null, "transition_levels": null}, "structure": {"cell": {"a": 16.718, "b": 5.669, "c": 8.583, "beta": 118.91}, "sites": [["Sr", "4e", 0, 0.6724, 0.25], ["Sn", "4c", 0.25, 0.25, 0], ["V", "8f", 0.1404, 0.2327, 0.2611], ["O", "8f", 0.0396, 0.2804, 0.087], ["O", "8f", 0.1375, 0.0408, 0.8557], ["O", "8f", 0.1589, 0.4722, 0.4033], ["O", "8f", 0.2254, 0.2254, 0.2083]], "relaxed_in": "r²SCAN", "starting_structure": "a guess, made by putting other elements into another crystal's structure, and relaxing or resizing it with learned potentials"}, "ground_state": {"method": "r²SCAN", "program": "our DFT code", "energy_above_hull_meV_per_atom": 0, "magnetic_order": "none"}, "notes_on_the_results": {"notes": ["VASP then ran HSE06 on nine of the defect's structures and on the perfect cell, with the atoms held. Those are the states that were stable in r²SCAN or might become so, and the hybrid hasn't tested any other charge. The valence-band top is the perfect cell's highest level, moved by r²SCAN's step from its k-point to the true top, and the gap of 4.9 eV is HSE06's by our DFT code. These values leave out spin–orbit coupling, which hardly changes the ground state's gap.", "Its levels in HSE06 aren't settled, since not every run finished soundly.", "Counting from the valence-band top, the study from r²SCAN's energies, in the same gap, has (+3/+2) at 0.13 eV; (+2/+1) at 1.56 eV; (+1/0) at 2.66 eV; (0/−1) at 2.92 eV; (−1/−2) at 3.54 eV; (−2/−4) at 3.75 eV; (−4/−5) at 3.78 eV. Not all of that study's levels are settled.", "These further numbers aren't settled. By HSE06's own states, at +2, +1, 0, −1, −2, −3, −4 and −5, (+2/+1) lies 1.33 eV above the valence-band top, (+1/−1) lies 1.93 eV below the conduction-band bottom, (−1/−2) lies 1.18 eV below the conduction-band bottom and (−2/−5) lies 0.97 eV below the conduction-band bottom."], "on_the_method": {"known_error": "This sort of defect wasn't checked systematically, but donors' levels deeper than 0.1 eV were 0.3 eV from measured ones on average, and anion vacancies' 0.5 eV."}}, "run_times": {"this_property": ["Our DFT code, HSE06 single point with band energies (24 atoms, 16 k-points, bands at 2 k-points): 61 s on 16 vCPUs (Intel Xeon).", "Our DFT code, r²SCAN single point with band energies (24 atoms, 60 k-points, bands at 4 k-points): 9 s on 16 vCPUs (Intel Xeon).", "Our DFT code, r²SCAN DFPT Γ-point phonons, permittivity and Born charges with their ground state (24 atoms, 24 k-points, further k-points of its own for the field's response): 54 s on 16 vCPUs (Intel Xeon).", "pydefect, finite-size charge corrections, 88 runs: 2 to 4 s each on 4 vCPUs, summing to 3.9 min.", "Its runs, timed or not, include those on the perfect crystal, and the semilocal search for the defect's structures."]}}